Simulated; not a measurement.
{"formula": "MnZrTaO6", "space_group": "P4_2nm", "property": "infrared spectrum", "method": {"name": "r²SCAN+U (U = 1.7 eV on Mn), from the harmonic vibrations at Γ and the Born charges, with those charges from Berry phases, and with the electronic permittivity in HSE06", "program": "dft", "known_error": "In our tests of r²SCAN on 200 measured infrared and Raman lines of 41 crystals, half of the frequencies were within 1.6% and nine in ten within 7%, soft ones worst, but no intensity was compared with a measurement; none of those tests was on a magnet."}, "notes": ["In our tests HSE06's electronic permittivity was 5% below the measured one in MnO, and 7 to 25% below PBEsol+U's in four oxides.", "By symmetry, the optical modes are 3B1 + 9B2, seen in Raman spectra alone; 8A1 + 14E, seen in both Raman and infrared spectra; and 3A2, seen in neither.", "Only a few kinds of bond are examined in naming a mode's motion, so it may also stretch others.", "The magnetic order has less symmetry than the atoms, and the modes are averaged over its domains, so any splitting that it causes is left out.", "The lines are at their harmonic, transverse frequencies, and a negative one is imaginary. Stability away from Γ wasn't calculated. Intensities are areas, averaged over directions and for a mole of the formula as it's written. A relative one has the largest as 100, and is null where symmetry forbids the line. Brackets give the direction of the field that is absorbed. Only the main shares of the kinetic energy are given.", "The values leave out spin–orbit coupling.", "The remaining notes are on the crystal's structure and ground state.", "In our tests on oxides, the gap in r²SCAN with a U missed measured ones by 0.5 eV on average, and was about as often too wide as too narrow.", "r²SCAN+U can choose the wrong magnetic order, or give one to a crystal that really has none."], "caution": "Some of these results are doubtful; see the notes after them.", "structure": {"cell": {"a": 4.794, "c": 9.219}, "sites": [["Mn", "2a", 0, 0, 0], ["Zr", "2a", 0, 0, 0.3329], ["Ta", "2a", 0, 0, 0.6657], ["O", "4c", 0.1867, 0.1867, 0.8375], ["O", "4c", 0.19, 0.19, 0.5112], ["O", "4c", 0.1999, 0.1999, 0.1616]], "relaxed_in": "r²SCAN+U (U = 1.7 eV on Mn)", "starting_structure": "a calculated one from the Alexandria database"}, "values": {"infrared_active_lines": 22, "strongest_line_cm-1": null, "as_calculated_for_the_unstable_structure": {"strongest_line_cm-1": 300, "its_intensity_km_per_mol": 2794, "total_intensity_km_per_mol": 12213, "highest_polar_longitudinal_frequency_cm-1": 795, "lines": [{"frequency_cm-1": -100, "symmetry": "E (⊥ c)", "relative_intensity": 16, "raman_active": true, "kinetic_energy": "O 86%", "motion": "stretches Mn–O"}, {"frequency_cm-1": 60, "symmetry": "E (⊥ c)", "relative_intensity": 3, "raman_active": true, "kinetic_energy": "Ta 65%, Zr 29%"}, {"frequency_cm-1": 122, "symmetry": "B2", "relative_intensity": null, "raman_active": true, "kinetic_energy": "Ta 56%, Zr 26%"}, {"frequency_cm-1": 128, "symmetry": "B1", "relative_intensity": null, "raman_active": true, "kinetic_energy": "O 100%"}, {"frequency_cm-1": 142, "symmetry": "E (⊥ c)", "relative_intensity": 0, "raman_active": true, "kinetic_energy": "Zr 42%, Mn 31%"}, {"frequency_cm-1": 163, "symmetry": "A2", "relative_intensity": null, "raman_active": false, "kinetic_energy": "O 100%"}, {"frequency_cm-1": 187, "symmetry": "E (⊥ c)", "relative_intensity": 0, "raman_active": true, "kinetic_energy": "Zr 51%, Ta 36%"}, {"frequency_cm-1": 223, "symmetry": "E (⊥ c)", "relative_intensity": 45, "raman_active": true, "kinetic_energy": "O 35%, Mn 31%, Zr 21%"}, {"frequency_cm-1": 233, "symmetry": "A2", "relative_intensity": null, "raman_active": false, "kinetic_energy": "O 100%"}, {"frequency_cm-1": 261, "symmetry": "B2", "relative_intensity": null, "raman_active": true, "kinetic_energy": "Zr 37%, Ta 34%, O 18%"}, {"frequency_cm-1": 262, "symmetry": "E (⊥ c)", "relative_intensity": 53, "raman_active": true, "kinetic_energy": "Mn 44%, O 39%"}, {"frequency_cm-1": 290, "symmetry": "A1 (∥ c)", "relative_intensity": 2, "raman_active": true, "kinetic_energy": "Ta 53%, Zr 31%"}, {"frequency_cm-1": 292, "symmetry": "E (⊥ c)", "relative_intensity": 1, "raman_active": true, "kinetic_energy": "O 44%, Mn 36%"}, {"frequency_cm-1": 297, "symmetry": "E (⊥ c)", "relative_intensity": 4, "raman_active": true, "kinetic_energy": "O 94%"}, {"frequency_cm-1": 300, "symmetry": "A1 (∥ c)", "relative_intensity": 100, "raman_active": true, "kinetic_energy": "Zr 44%, O 43%"}, {"frequency_cm-1": 310, "symmetry": "B1", "relative_intensity": null, "raman_active": true, "kinetic_energy": "O 100%"}, {"frequency_cm-1": 314, "symmetry": "E (⊥ c)", "relative_intensity": 6, "raman_active": true, "kinetic_energy": "O 79%, Mn 19%"}, {"frequency_cm-1": 318, "symmetry": "B2", "relative_intensity": null, "raman_active": true, "kinetic_energy": "Mn 59%, Zr 23%, O 18%"}, {"frequency_cm-1": 355, "symmetry": "A1 (∥ c)", "relative_intensity": 71, "raman_active": true, "kinetic_energy": "Mn 67%, O 31%", "motion": "stretches Mn–O"}, {"frequency_cm-1": 367, "symmetry": "B1", "relative_intensity": null, "raman_active": true, "kinetic_energy": "O 100%"}, {"frequency_cm-1": 399, "symmetry": "A2", "relative_intensity": null, "raman_active": false, "kinetic_energy": "O 100%"}, {"frequency_cm-1": 413, "symmetry": "E (⊥ c)", "relative_intensity": 0, "raman_active": true, "kinetic_energy": "O 95%"}, {"frequency_cm-1": 434, "symmetry": "E (⊥ c)", "relative_intensity": 8, "raman_active": true, "kinetic_energy": "O 94%", "motion": "stretches Mn–O"}, {"frequency_cm-1": 440, "symmetry": "B2", "relative_intensity": null, "raman_active": true, "kinetic_energy": "O 89%", "motion": "stretches Mn–O"}, {"frequency_cm-1": 485, "symmetry": "E (⊥ c)", "relative_intensity": 37, "raman_active": true, "kinetic_energy": "O 94%"}, {"frequency_cm-1": 503, "symmetry": "A1 (∥ c)", "relative_intensity": 3, "raman_active": true, "kinetic_energy": "O 98%"}, {"frequency_cm-1": 527, "symmetry": "A1 (∥ c)", "relative_intensity": 0, "raman_active": true, "kinetic_energy": "O 99%"}, {"frequency_cm-1": 533, "symmetry": "E (⊥ c)", "relative_intensity": 68, "raman_active": true, "kinetic_energy": "O 94%"}, {"frequency_cm-1": 547, "symmetry": "B2", "relative_intensity": null, "raman_active": true, "kinetic_energy": "O 96%", "motion": "stretches Mn–O"}, {"frequency_cm-1": 590, "symmetry": "B2", "relative_intensity": null, "raman_active": true, "kinetic_energy": "O 99%", "motion": "stretches Ta–O"}, {"frequency_cm-1": 614, "symmetry": "E (⊥ c)", "relative_intensity": 14, "raman_active": true, "kinetic_energy": "O 97%", "motion": "stretches Ta–O"}, {"frequency_cm-1": 615, "symmetry": "A1 (∥ c)", "relative_intensity": 0, "raman_active": true, "kinetic_energy": "O 100%", "motion": "stretches Ta–O"}, {"frequency_cm-1": 663, "symmetry": "B2", "relative_intensity": null, "raman_active": true, "kinetic_energy": "O 85%", "motion": "stretches Mn–O"}, {"frequency_cm-1": 684, "symmetry": "A1 (∥ c)", "relative_intensity": 2, "raman_active": true, "kinetic_energy": "O 100%", "motion": "stretches Mn–O"}, {"frequency_cm-1": 726, "symmetry": "B2", "relative_intensity": null, "raman_active": true, "kinetic_energy": "O 91%", "motion": "stretches Ta–O"}, {"frequency_cm-1": 788, "symmetry": "A1 (∥ c)", "relative_intensity": 0, "raman_active": true, "kinetic_energy": "O 100%", "motion": "stretches Ta–O"}, {"frequency_cm-1": 807, "symmetry": "B2", "relative_intensity": null, "raman_active": true, "kinetic_energy": "O 99%", "motion": "stretches Ta–O"}]}}, "ground_state": {"method": "r²SCAN+U", "program": "dft", "energy_above_hull_meV_per_atom": 46, "magnetic_order": "antiferromagnetic"}, "notes_on_the_results": {"notes": ["No line or strength counts as a value, since the structure is unstable.", "The Born charges, as means over directions and each element's atoms, are 3.54 for Mn, 5.80 for Zr, 7.00 for Ta and −2.72 for O. A line's dipole needn't follow from the mean Born charges, since their principal values run from 4.26 to 6.96 for Zr, from 5.26 to 8.07 for Ta and from −4.41 to −1.21 for O.", "An imaginary frequency means that in r²SCAN+U the crystal would distort along that vibration. Moving the atoms along the vibration at 100i cm⁻¹ would lower the space group to Cm or Pc, or further, depending on how its components are combined."]}, "run_times": {"this_property": ["r²SCAN+U finite-difference Γ-point phonons with their ground state (36 atoms, 60 k-points, spin-polarised): 2.1 h on 16 vCPUs (Intel Xeon).", "r²SCAN+U single point with Berry-phase polarisation, 55 runs (36 atoms, 128 k-points, spin-polarised): 70 s to 5.6 min each on 16 vCPUs, summing to 2.9 h.", "HSE06 single point (36 atoms, 24 k-points, spin-polarised): 17 min on 16 vCPUs (Intel Xeon).", "HSE06 DFPT permittivity and Born charges with their ground state (36 atoms, 24 k-points, further k-points of its own for the field's response, spin-polarised): 29 min on 32 vCPUs (Intel Xeon).", "Together these used 100 vCPU-hours."]}}